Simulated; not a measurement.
{"formula": "MoMnFe2", "space_group": "F-43m", "property": "relaxed structure and formation energy", "method": {"name": "r²SCAN", "program": "dft", "known_error": "On magnetic metals in our tests, it missed measured formation enthalpies by 0.08 eV per atom and volumes by 2% on average. Its competing phases and elements may have used any of our builds. Put on one zero, their energies agreed within 0.13 meV per atom in nine of ten, but about one magnetic run in fifty ended in another state."}, "notes": ["A learned potential took the relaxation's first steps, and DFT finished it. No distortion of lower symmetry was looked for, except any that an order of spins or orbitals brings, so the crystal may be unstable against one.", "The hull is built from a list of measured and predicted phases of these elements, in the same method. Most of those were relaxed by a learned potential and then loosely by DFT, which in a few left the potential's cell as it was.", "In our tests the cohesive energies of 22 transition metals missed by 0.4 eV per atom on average, and a compound carries its elements' errors in proportion.", "The states at the Fermi level are averaged over about 0.1 eV.", "A label such as Fe1 counts that element's sites, in the structure's order.", "The formation energy is relative to bcc Mo, antiferromagnetic δ-Mn (lower in r²SCAN than its usual form) and ferromagnetic bcc Fe.", "Our list of phases has no other structure of this formula, so none was compared.", "r²SCAN puts the magnetic metals Cr, Fe and Co too low in energy beside many of their compounds, so one that has been made can seem unstable, most of all where that element is among its competing phases. In our tests, the formation energies of CoSb, Co₂P, Zr₂Co, HfCo₂, FeGe, FeSi and Cr₃Si lay about 0.1 to 0.2 eV per atom above measured ones, but those of Pt's alloys with Cr or Fe (CrPt₃, FePt, FePt₃ and Fe₃Pt) lay about as far below.", "r²SCAN can give a metal moments that are too large, or that the real one lacks, and can choose the wrong order."], "structure": {"cell": {"a": 5.859}, "sites": [["Mo", "4a", 0, 0, 0], ["Mn", "4c", 0.25, 0.25, 0.25], ["Fe", "4b", 0.5, 0.5, 0.5], ["Fe", "4d", 0.75, 0.75, 0.75]], "relaxed_in": "r²SCAN", "before_relaxation": {"source": "a calculated one from the Open Quantum Materials Database", "space_group": "F-43m", "cell": {"a": 5.821}, "sites": [["Mo", "4a", 0, 0, 0], ["Mn", "4c", 0.25, 0.25, 0.25], ["Fe", "4b", 0.5, 0.5, 0.5], ["Fe", "4d", 0.75, 0.75, 0.75]]}}, "values": {"formation_energy_eV_per_atom": 0.156, "energy_above_hull_meV_per_atom": 156, "cohesive_energy_eV_per_atom": 4.39, "band_gap_eV": 0.0, "states_at_fermi_level_per_eV_per_atom": 0.72, "unenhanced_sommerfeld_coefficient_mJ_per_K2_per_mol_of_atoms": 1.69, "density_g_per_cm3": 8.67, "volume_Å3_per_atom": 12.57, "magnetic_order": "ferrimagnetic", "kind_of_order_is_decided_in_this_method": true, "net_moment_μB_per_formula_unit": 5.93, "dimensions_of_bonding": 3, "is_polar": false, "nearest_neighbours_Å": {"Mn–Fe": 2.54, "Mo–Fe": 2.54, "Mo–Mn": 2.54}, "neighbours": {"Mo": "4 Mn at 2.54 Å and 10 Fe (4 at 2.54 and 6 at 2.93 Å)", "Mn": "4 Mo at 2.54 Å and 10 Fe (4 at 2.54 and 6 at 2.93 Å)", "Fe1": "4 Mn at 2.54 Å, 4 Fe at 2.54 Å and 6 Mo at 2.93 Å", "Fe2": "4 Mo at 2.54 Å, 4 Fe at 2.54 Å and 6 Mn at 2.93 Å"}, "lowest_mixture_of_other_formulas": [{"formula": "Fe", "share_of_atoms": 0.5}, {"formula": "Mn", "share_of_atoms": 0.25}, {"formula": "Mo", "share_of_atoms": 0.25}], "energy_above_that_mixture_meV_per_atom": 156}, "run_times": {"relaxation_and_ground_state": ["The learned potential PET-OMat, first guess at the structure, which DFT may not use (4 atoms): 11 s on 4 vCPUs (AMD EPYC).", "r²SCAN single point, 4 runs (4 atoms, spin-polarised): from 14 s (9×9×9 k-mesh, light settings) to 26 s (1,024 k-points, light settings) on 4 vCPUs (Intel Xeon), summing to 74 s.", "r²SCAN relaxation (4 atoms, 9×9×9 k-mesh, spin-polarised, 6 steps): 21 s on 4 vCPUs (Intel Xeon).", "r²SCAN relaxation, 7 runs (spin-polarised): from 7 s (4 atoms, 16×16×16 k-mesh, 5 steps) to 22 s (16 atoms, 210 k-points, 6 steps) on 16 vCPUs (AMD EPYC), summing to 85 s.", "r²SCAN single point, 17 runs: from 7 s (4 atoms, 9×9×9 k-mesh, spin-polarised, light settings) to 62 s (8 atoms, 512 k-points, spin-polarised, light settings) on 4 vCPUs (Intel Xeon), summing to 6.2 min.", "r²SCAN single point, 2 runs (16 atoms, spin-polarised): 13 s (256 k-points, light settings) and 28 s (420 k-points) on 16 vCPUs.", "r²SCAN single point with band energies (4 atoms, 16×16×16 k-mesh, bands at 145 k-points, spin-polarised): 32 s on 4 vCPUs (Intel Xeon).", "Together these used 67 vCPU-minutes."]}}